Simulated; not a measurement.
{"formula": "LaPdAs2", "space_group": "Cmcm", "property": "surface energy and work function", "of": {"face": "(0 0 1)", "termination": "LaPdAs2, with LaPdAs2 at 2.38 Å beneath it as cut"}, "method": {"name": "r²SCAN on a slab", "program": "dft", "known_error": "In our r²SCAN tests, work functions were 0.2 eV too low on average and up to 0.7 (37 faces of 16 crystals), and five elements' mean surface energies within 21% of measurement; compounds' are untested."}, "notes": ["The surface stress is rough: in our test on one face of a metal, it went from 0.8 to 1.9 N/m with the mesh and the thickness.", "The cut breaks 16.4 La–As (3.37 to 3.50 Å), 11.0 La–Pd (3.47 Å), 5.5 Pd–As (2.60 Å) and 2.7 As–As (2.59 Å) bonds per nm², for the two new faces together.", "The slab is bare and stoichiometric. A learned potential (PET-OMat) chose its cut and starting positions, from which r²SCAN relaxed it. A reconstruction may have been missed, and no other thickness was tried."], "caution": "Some of these results are doubtful; see the notes after them.", "values": {"surface_energy_J_per_m2": 0.58, "work_function_eV": 3.88, "tensile_surface_stress_averaged_over_directions_N_per_m": 0.4, "outer_atoms_move_out_from_slab_middle_A": {"La": -0.33, "Pd": -0.12, "As": {"least": -0.18, "greatest": 0.14}}}, "structure": {"cell": {"a": 4.44, "b": 16.433, "c": 4.76}, "sites": [["La", "4c", 0, 0.1092, 0.25], ["Pd", "4c", 0, 0.3173, 0.25], ["As", "4c", 0, 0.4692, 0.25], ["As", "4c", 0, 0.7459, 0.25]], "relaxed_in": "r²SCAN", "starting_structure": "a calculated one from the Alexandria database", "slab": {"atoms": 24, "thickness_A": 14.3, "surface_cell": {"a": 4.44, "b": 8.51, "gamma": 105.1}}}, "ground_state": {"method": "r²SCAN", "program": "dft", "energy_above_hull_meV_per_atom": 65, "magnetic_order": "none"}, "notes_on_the_results": {"notes": ["The crystal itself has a stress across the face that comes to 0.7 N/m, so the surface stress may be off by about as much.", "The remaining notes are on the crystal's structure and ground state.", "Learned potentials relaxed some other structures of this formula and put them higher, and DFT didn't calculate them, so one may still be lower."]}, "run_times": {"this_property": ["The learned potential PET-OMat, first guess at the structure, which DFT may not use (8 atoms): 9 s on 4 vCPUs (AMD EPYC).", "The learned potential PET-OMat, screening and relaxations of candidate slabs, 3 runs (at most 112 atoms): from 20 s (1 face) to 2.5 min (14 faces) on 16 vCPUs, summing to 3.9 min.", "r²SCAN relaxation in a fixed cell, 3 runs (cell with vacuum): from 29 s (16 atoms, 72 k-points, 5 steps) to 94 s (24 atoms, 40 k-points, 9 steps) on 16 vCPUs (Intel Xeon), summing to 3.0 min.", "r²SCAN single point, 6 runs: from 21 s (8 atoms, 1,274 k-points) to 72 s (24 atoms, 91 k-points, cell with vacuum) on 16 vCPUs (Intel Xeon), summing to 3.8 min.", "Together these used 2.9 vCPU-hours.", "These runs were for 3 cuts of its faces together."]}}